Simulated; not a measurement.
{"material": "amorphous ZrO₂", "defect": "Sc in place of Zr", "method": "These results are calculated by density functional theory, in the hybrid HSE06 unless a key names another functional. The film is modelled by 6 periodic cells, with no surface, which were chosen from 12 for a low energy and a wide gap. First the learned potential PET-MAD-S 1.6 quenched them from the melt at about 70 K/ps, with springs to keep hot anions from pairing. r²SCAN then aged each by keeping whichever of over 100 local disturbances lowered it, and r²SCAN+rVV10 relaxed it to zero stress. Plain r²SCAN then relaxed its atoms once more. Each site is a random Zr atom of a cell. The film only relaxes about the defect, and isn't melted or annealed with it, so an impurity that was there during growth may be bonded otherwise. Our plane-wave PAW DFT code relaxed each charge at fixed volume and spin, first in r²SCAN (500 eV) from distorted starts and from the neighbouring charges' structures, and then in HSE06 (450 eV) from the best of those, at Γ. Spin–orbit coupling and zero-point motion are left out. Charged cells have Kumagai and Oba's correction, and vertical levels that of Gake et al., both in our own code, with the film's dielectric constants from perturbation theory in r²SCAN, at Γ in one to three of its cells.", "known_error": "In our tests, mostly on vacancies, H and main-group guests in oxides and nitrides, a site's thermodynamic level in HSE06 moved by 0.05 eV in VASP at the same structures (root mean square), by 0.2 in a cell four times as large, and by 0.2 with 60% more starts, which moved a mean of six sites by 0.1. Most hardly moved, and a few by 1 eV or more. Those starts moved HSE06's vertical levels by 0.4 eV, and formation energies in both HSE06 and r²SCAN by 0.2, apart from two sites in Si₃N₄. Where we compared them, HSE06's gaps of such cells lay from about 1.5 eV under measured ones (SiO₂ and AlN) to about 1 over (Nb₂O₅), so whether a level near an edge is in a real film's gap isn't settled.", "check_against_measurements": "In HSE06, eleven vertical levels in amorphous oxides were 0.9 eV from measured absorption, photoemission and detrapping energies (root mean square), which misses our bar of 0.6, though an absorption also has the attraction that these leave out. The error in a change was 1.2 eV, against 2.1 for predicting none. HSE06's thermodynamic levels in two silicate glasses failed against redox potentials in melts: under 80% of pairs were in order, and changes were worse than predicting none. A melt compensates each charge and these cells don't, and the errors follow the defect's charge, by about 1 eV for each unit.", "definitions": "A level is the Fermi level at which two relaxed charges are equal in energy, whatever barrier lies between them. A vertical level keeps the atoms of its first charge, and has no attraction between electron and hole. Each method's edges are its own highest filled and lowest empty levels of the same cell with nothing added. They can be tail states, and they and the film's own traps can lie on the miscoordinated atoms that a fast quench leaves. U is the level at which a charge gains an electron less that at which it loses one. It is given only at sites where every carrier is on or beside the defect, and the spin on the Sc changes in both steps with no bond between anions made or broken, so its mean needn't be the difference of the mean levels. A carrier counts as spread if under about half of it lies in a sphere of 15 atoms' volume. So small a cell can't hold a shallow, hydrogen-like state. A state with no unpaired electron is spin-restricted. Each method has its own state of each charge, which is the lowest that it found, except that one with a spread carrier has to be 0.7 eV lower to count, and one with a carrier trapped elsewhere 0.5 eV. Charges that weren't tried can be lower, as the film itself can trap further carriers. A bond is any contact within 0.45 Å of the covalent radii's sum that no third atom bridges at over 80°. Formation energies have the Fermi level at the method's own valence edge, and exchange atoms with hcp Sc and ω-Zr. They leave out what the glass itself gained, where undoing the defect shows a gain. If the Sc held all the change, its formal valence would be the charge plus 4. An atom's spin or share is that in its Voronoi cell.", "charges_tried": ["0", "−1"], "site": "4 of 6", "place_angstrom": [7.89, 3.7, 0.48], "bonds_of_the_Zr_that_was_there_in_r2scan": "O at 2.02, O at 2.03, O at 2.06, O at 2.13, O at 2.30, O at 2.31 Å", "the_host_cells_atoms_by_number_of_bonds_in_r2scan": {"O": {"2": 1, "3": 39, "4": 31, "5": 1}, "Zr": {"5": 1, "6": 10, "7": 18, "8": 6, "9": 1}}, "structure_before_relaxing_made_from_the_r2scan_host": {"lattice_angstrom": [[11.041, -0.107, 0.122], [-0.105, 10.782, 0.028], [0.122, 0.026, 10.953]], "positions_angstrom": {"O1": [5.51, 8.08, 8.32], "O2": [8.86, 9.59, 6.84], "O3": [7.61, 2.28, 3.08], "O4": [1.16, 2.98, 8.62], "O5": [11.15, 0.5, 3.02], "O6": [10.38, 8.75, 3.16], "O7": [1.52, 3.02, 2.98], "O8": [6.47, 6.99, 5.69], "O9": [3.62, 4.67, 4.07], "O10": [1.68, 5.75, 6.64], "O11": [10.13, 2.62, 3.97], "O12": [0.01, 10.02, 5.31], "O13": [8.97, 2.96, 6.81], "O14": [3.44, 6.19, 1.74], "O15": [5.95, 10.81, 1.0], "O16": [10.96, 1.45, 0.61], "O17": [1.36, 7.7, 2.43], "O18": [6.65, 10.37, 7.87], "O19": [3.98, 9.47, 10.57], "O20": [6.3, 4.5, 7.44], "O21": [0.98, 7.93, 10.6], "O22": [0.72, 5.46, 1.34], "O23": [4.55, 5.43, 10.55], "O24": [4.47, 9.23, 6.11], "O25": [5.47, 8.26, 1.84], "O26": [9.02, 11.32, 9.09], "O27": [6.74, 1.75, 6.03], "O28": [7.2, 5.17, 1.77], "O29": [3.93, 6.95, 5.13], "O30": [5.68, 6.32, 3.46], "O31": [2.52, 0.99, 10.52], "O32": [7.64, -1.32, 10.39], "O33": [5.76, 2.84, 0.75], "O34": [9.82, 8.29, 8.94], "O35": [1.56, 7.88, 5.03], "O36": [2.75, 9.08, 8.3], "O37": [1.91, 10.08, 1.52], "O38": [4.08, 3.5, 6.29], "O39": [7.22, 4.72, 9.86], "O40": [0.88, 5.55, 4.19], "O41": [8.94, 8.22, 0.98], "O42": [7.56, 8.13, 3.37], "O43": [6.88, 9.59, 5.28], "O44": [6.84, 4.45, 4.73], "O45": [9.06, 0.79, 5.12], "O46": [0.67, 7.89, 7.31], "O47": [8.34, 10.53, 2.71], "O48": [5.5, -0.41, 3.36], "O49": [9.83, 6.15, 10.54], "O50": [5.21, 0.97, 9.47], "O51": [3.99, 3.34, 8.91], "O52": [4.86, 1.91, 4.15], "O53": [9.47, 3.35, 9.7], "O54": [9.57, 6.08, 2.7], "O55": [1.84, 5.56, 9.3], "O56": [7.26, 2.23, 8.6], "O57": [9.19, 7.46, 5.36], "O58": [6.47, 7.07, 10.67], "O59": [8.13, 1.59, 0.54], "O60": [2.18, 0.72, 4.27], "O61": [10.13, 5.5, 7.65], "O62": [3.83, 1.21, 1.72], "O63": [4.37, 0.84, 7.04], "O64": [9.39, 4.86, 4.84], "O65": [3.43, 8.74, 3.34], "O66": [2.5, 3.34, 0.59], "O67": [1.54, 2.87, 5.88], "O68": [10.7, 0.94, 7.19], "O69": [9.55, 3.51, 1.63], "O70": [7.68, 6.7, 8.24], "O71": [0.52, 10.59, 9.18], "O72": [4.08, 5.98, 7.49], "Zr73": [10.72, 9.62, 7.65], "Zr74": [2.8, 7.58, 6.77], "Zr75": [7.3, 9.25, 1.59], "Zr76": [3.0, 2.78, 4.47], "Zr77": [8.45, 4.33, 8.25], "Zr78": [0.15, 6.69, 9.0], "Zr79": [5.44, 2.51, 7.7], "Zr80": [7.26, 0.61, 10.04], "Zr81": [8.38, 7.53, 10.12], "Zr82": [1.66, 1.44, 1.62], "Zr83": [10.78, 4.38, 3.03], "Zr84": [10.85, 1.71, 9.5], "Zr85": [5.32, 11.05, 5.41], "Zr86": [4.04, 9.83, 1.67], "Zr87": [5.87, 1.57, 2.38], "Zr88": [5.1, 5.24, 5.52], "Zr89": [5.41, 8.26, 4.19], "Zr90": [10.85, 6.29, 5.84], "Zr91": [1.23, 9.45, 3.61], "Zr92": [1.96, 9.71, 10.28], "Zr93": [7.88, 6.15, 3.91], "Zr94": [2.4, 4.1, 7.58], "Zr95": [9.0, 9.47, 4.52], "Zr96": [2.4, 5.25, 0.23], "Zr97": [5.48, 6.19, 1.32], "Zr98": [2.59, 6.54, 3.58], "Zr99": [8.26, 3.01, 4.91], "Zr100": [0.26, 1.38, 5.06], "Zr101": [9.49, 1.45, 2.2], "Zr102": [7.15, 8.35, 7.05], "Zr103": [4.1, 2.28, 10.67], "Zr104": [10.69, 7.28, 1.55], "Zr105": [8.44, 0.9, 7.16], "Zr106": [4.62, 9.93, 8.41], "Zr107": [5.67, 6.0, 8.92], "Sc108": [7.89, 3.7, 0.48]}}, "gap_in_hse06_ev": 4.98, "gap_in_r2scan_ev": 3.82, "levels": [{"charges": "0/−1", "above_valence_edge_in_hse06_ev": 0.68, "below_conduction_edge_in_hse06_ev": 4.3, "above_valence_edge_in_r2scan_ev": 0.06, "notes_on_hse06": ["Here the spin changes on the atoms beside the Sc, and hardly on the Sc itself."]}], "vertical_levels": [{"from_charge": "0", "to_charge": "−1", "above_valence_edge_in_hse06_ev": 2.25, "below_conduction_edge_in_hse06_ev": 2.73}], "states_in_hse06": [{"charge": "0", "unpaired_electrons": 1, "carriers": "on or beside the defect", "lowest_of_the_charges_tried_at_fermi_levels": "below 0.68 eV", "formation_energy_in_r2scan_ev": 2.47, "bonds_of_the_added_Sc": "O at 1.97, O at 2.10, O at 2.10, O at 2.13, O at 2.29, O at 2.50 Å", "atoms_with_most_spin": [{"atom": "O39", "spin": 0.56, "from_the_added_atom_angstrom": 2.1, "bonds": "Sc at 2.10, Zr at 2.20, Zr at 2.21 Å"}, {"atom": "O58", "spin": 0.4, "from_the_added_atom_angstrom": 3.5, "bonds": "Zr at 2.06, Zr at 2.08, Zr at 2.19 Å"}], "other_minima": [{"uncorrected_energy_over_this_in_hse06_ev": -0.36, "unpaired_electrons": 1, "carriers": "some trapped elsewhere in the film"}, {"uncorrected_energy_over_this_in_hse06_ev": 0.24, "unpaired_electrons": 1}], "unpaired_electrons_tried_in_either_method": [1], "starts": {"HSE06": 4, "r²SCAN": 9}, "largest_force_ev_per_angstrom": 0.025, "relaxed_positions_of_atoms_that_moved_over_0.15_angstrom": {"O23": [4.48, 5.61, 10.5], "O25": [5.5, 8.19, 1.67], "O58": [6.67, 6.79, 10.64], "Zr93": [7.81, 6.06, 3.75]}}, {"charge": "−1", "unpaired_electrons": 0, "lowest_of_the_charges_tried_at_fermi_levels": "above 0.68 eV", "formation_energy_in_r2scan_ev": 2.54, "correction_included_in_hse06_ev": 0.14, "bonds_of_the_added_Sc": "O at 2.01, O at 2.02, O at 2.12, O at 2.12, O at 2.37, O at 2.52 Å", "unpaired_electrons_tried_in_either_method": [0], "starts": {"HSE06": 1, "r²SCAN": 7}, "largest_force_ev_per_angstrom": 0.04, "relaxed_positions_of_atoms_that_moved_over_0.15_angstrom": {"O33": [5.62, 2.87, 0.8], "Zr93": [7.83, 6.08, 3.77]}}]}